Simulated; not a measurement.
{"formula": "Ni4GaGe3", "space_group": "Cm", "property": "electric field gradients and quadrupole couplings", "method": {"name": "r²SCAN", "program": "our DFT code", "known_error": "In our tests on 74 crystals, 83 quadrupole couplings of various elements lay typically 10% from the measured ones, and within 25% four times in five, though small ones can be far off."}, "notes": ["The gradients are for atoms at rest. Vzz is the tensor's principal value of largest size. A coupling is the size of eQVzz/h, for the isotope's tabulated quadrupole moment Q (Stone, IAEA, INDC(NDS)-0833, 2021). A site's number counts its element's sites in the structure's order.", "The gradient at Ni1, Ni2, Ni3 and Ni4 is less sure than the known error says. In our repeats of gradients over 0.3 × 10²¹ V/m² that passed our other checks, our DFT code's and VASP's sizes differed by over a quarter at 17 of 48 sites of Ni and 12 of 44 of Ir, against 4% of all others."], "caution": "Some of these results are doubtful; see the notes after them.", "values": {"sites": {"Ni1": {"Vzz_1e21_V_per_m2": -3.85, "asymmetry": 0.7, "isotope": "61Ni", "quadrupole_coupling_size_MHz": 15.1, "highest_NQR_line_MHz": 8.14}, "Ni2": {"Vzz_1e21_V_per_m2": -4.11, "asymmetry": 0.87, "isotope": "61Ni", "quadrupole_coupling_size_MHz": 16.1, "highest_NQR_line_MHz": 9.01}, "Ni3": {"Vzz_1e21_V_per_m2": -2.6, "asymmetry": 0.36, "isotope": "61Ni", "quadrupole_coupling_size_MHz": 10.2, "highest_NQR_line_MHz": 5.2}, "Ni4": {"Vzz_1e21_V_per_m2": 3.12, "asymmetry": 0.77, "isotope": "61Ni", "quadrupole_coupling_size_MHz": 12.2, "highest_NQR_line_MHz": 6.69}, "Ga": {"Vzz_1e21_V_per_m2": -11.6, "asymmetry": 0.23, "Vzz_axis": "along b", "isotope": "69Ga", "quadrupole_coupling_size_MHz": 48.0, "highest_NQR_line_MHz": 24.2}, "Ge1": {"Vzz_1e21_V_per_m2": -7.42, "asymmetry": 0.88, "isotope": "73Ge", "quadrupole_coupling_size_MHz": 35.2, "highest_NQR_line_MHz": 5.48}, "Ge2": {"Vzz_1e21_V_per_m2": -13.3, "asymmetry": 0.38, "isotope": "73Ge", "quadrupole_coupling_size_MHz": 63.2, "highest_NQR_line_MHz": 10.4}, "Ge3": {"Vzz_1e21_V_per_m2": -6.91, "asymmetry": 0.97, "isotope": "73Ge", "quadrupole_coupling_size_MHz": 32.7, "highest_NQR_line_MHz": 5.02}}}, "structure": {"cell": {"a": 11.599, "b": 3.822, "c": 4.865, "beta": 101.68}, "sites": [["Ni", "2a", 0, 0, 0], ["Ni", "2a", -0.0001, 0, 0.5012], ["Ni", "2a", 0.2036, 0, 0.8308], ["Ni", "2a", 0.7912, 0, 0.1696], ["Ga", "2a", 0.4253, 0, 0.206], ["Ge", "2a", 0.1851, 0, 0.3267], ["Ge", "2a", 0.5682, 0, 0.792], ["Ge", "2a", 0.8138, 0, 0.6768]], "relaxed_in": "r²SCAN", "starting_structure": "a calculated one from the Alexandria database"}, "ground_state": {"method": "r²SCAN", "program": "our DFT code", "energy_above_hull_meV_per_atom": 26, "magnetic_order": "none"}, "notes_on_the_results": {"notes": ["By Löwdin's projections, Ga's p orbital along the axis of Vzz holds 0.95 electrons, and the two across it 0.70 each on average. These counts move charge from anions to cations, so they compare only between sites with like neighbours, and to about 0.03 electron. In our tests such counts followed large changes of a gradient, but not always those of about 10%.", "At Ni1, Ni2, Ni3, Ni4, Ge1, Ge2 and Ge3, a coarser mesh of k-points may change the gradient by up to a quarter, or by 0.04 × 10²¹ V/m² where it is small.", "Where the asymmetry is near 1, Vzz's sign and axis say little.", "The remaining notes are on the crystal's structure and ground state.", "Another structure of this formula, one from the Materials Project in space group Pmc2_1, lies 5 meV per atom below the crystal."]}, "run_times": {"this_property": ["Our DFT code, r²SCAN single point with electric field gradients, 2 runs (8 atoms): 62 s (2,058 k-points) and 90 s (3,888 k-points) on 16 vCPUs (AMD EPYC).", "Our DFT code, r²SCAN single point (8 atoms, 972 k-points): 39 s on 16 vCPUs (AMD EPYC).", "Together these used 51 vCPU-minutes."]}}